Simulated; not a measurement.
{"formula": "YMnAl2", "space_group": "Cmcm", "property": "relaxed structure and formation energy", "method": {"name": "r²SCAN", "program": "dft", "known_error": "On magnetic metals in our tests, it missed measured formation enthalpies by 0.08 eV per atom and volumes by 2% on average. Its competing phases and elements may have used any of our builds. Put on one zero, their energies agreed within 0.13 meV per atom in nine of ten, but about one magnetic run in fifty ended in another state."}, "notes": ["A learned potential took the relaxation's first steps, and DFT finished it. No distortion of lower symmetry was looked for, except any that an order of spins or orbitals brings, so the crystal may be unstable against one.", "The hull is built from a list of measured and predicted phases of these elements, in the same method. Most of those were relaxed by a learned potential and then loosely by DFT, which in a few left the potential's cell as it was.", "In our tests the cohesive energies of 22 transition metals missed by 0.4 eV per atom on average, and a compound carries its elements' errors in proportion.", "The states at the Fermi level are averaged over about 0.1 eV.", "The formation energy is relative to hcp Y (ferromagnetic in r²SCAN, unlike the real metal; the moments lower that metal by about 40 meV per Y atom), antiferromagnetic δ-Mn (lower in r²SCAN than its usual form) and fcc Al.", "Our list of phases has no other structure of this formula, so none was compared.", "r²SCAN can give a metal moments that are too large, or that the real one lacks, and can choose the wrong order."], "structure": {"cell": {"a": 4.357, "b": 10.493, "c": 6.77}, "sites": [["Y", "4c", 0, 0.0746, 0.25], ["Mn", "4c", 0, 0.7918, 0.25], ["Al", "8f", 0, 0.3657, 0.0568]], "relaxed_in": "r²SCAN", "before_relaxation": {"source": "a calculated one from the Alexandria database", "space_group": "Cmcm", "cell": {"a": 4.284, "b": 10.407, "c": 6.82}, "sites": [["Y", "4c", 0, 0.0718, 0.25], ["Mn", "4c", 0, 0.7898, 0.25], ["Al", "8f", 0, 0.3614, 0.0566]]}}, "values": {"formation_energy_eV_per_atom": -0.412, "energy_above_hull_meV_per_atom": 49, "cohesive_energy_eV_per_atom": 4.04, "band_gap_eV": 0.0, "states_at_fermi_level_per_eV_per_atom": 0.52, "unenhanced_sommerfeld_coefficient_mJ_per_K2_per_mol_of_atoms": 1.21, "density_g_per_cm3": 4.24, "volume_Å3_per_atom": 19.35, "magnetic_order": "ferromagnetic", "kind_of_order_is_decided_in_this_method": true, "net_moment_μB_per_formula_unit": 3.18, "dimensions_of_bonding": 3, "is_polar": false, "nearest_neighbours_Å": {"Al–Al": 2.62, "Mn–Al": 2.65, "Y–Mn": 2.97}, "neighbours": {"Y": "3 Mn (1 at 2.97 and 2 at 3.15 Å), 10 Al (4 at 3.07, 2 at 3.32 and 4 at 3.36 Å) and 2 Y at 3.73 Å [2 more Mn at 3.66 Å]", "Mn": "6 Al (2 at 2.65 and 4 at 2.66 Å) and 3 Y (1 at 2.97 and 2 at 3.15 Å)", "Al": "2 Al at 2.62 and 2.92 Å, 3 Mn (1 at 2.65 and 2 at 2.66 Å) and 5 Y (2 at 3.07, 1 at 3.32 and 2 at 3.36 Å) [2 more Al at 3.35 Å]"}, "lowest_mixture_of_other_formulas": [{"formula": "Y2MnAl3", "space_group": "R-3m", "share_of_atoms": 0.75, "formation_energy_eV_per_atom": -0.507, "structure_is_from": "Alexandria"}, {"formula": "MnAl", "space_group": "P4/mmm", "share_of_atoms": 0.25, "formation_energy_eV_per_atom": -0.324, "structure_is_from": "the Materials Project"}], "energy_above_that_mixture_meV_per_atom": 49}, "notes_on_the_results": {"notes": ["The relaxed crystal is itself among the listed phases, one built by analogy with a form of YNiAl₂."]}, "run_times": {"relaxation_and_ground_state": ["The learned potential PET-OMat, first guess at the structure, which DFT may not use (8 atoms): 7 s on 4 vCPUs (Intel Xeon).", "r²SCAN single point, 7 runs (8 atoms, spin-polarised): from 9 s (72 k-points) to 18 s (240 k-points, light settings) on 4 vCPUs, summing to 93 s.", "r²SCAN single point, 11 runs (spin-polarised): from 5 s (16 atoms, 120 k-points, light settings) to 23 s (32 atoms, 96 k-points, light settings) on 16 vCPUs, summing to 2.2 min.", "r²SCAN relaxation, 3 runs (spin-polarised): from 13 s (8 atoms, 300 k-points, 6 steps) to 23 s (16 atoms, 135 k-points, 6 steps) on 16 vCPUs (AMD EPYC), summing to 57 s.", "r²SCAN single point with band energies (8 atoms, 576 k-points, bands at 262 k-points, spin-polarised): 23 s on 16 vCPUs (Intel Xeon).", "Together these used 64 vCPU-minutes."]}}